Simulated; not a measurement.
{"step": "Ga• + H₂O → Ga–OH + H", "site": "a dangling bond on Ga, backed by three As", "place": "1.2 Å into the In₀.₅Ga₀.₅As from interface 1, the upper (110) face of In₀.₅Ga₀.₅As under Al₂O₃", "stack": "Al₂O₃ on In₀.₅Ga₀.₅As(110)", "series": ["a molecule that passivates one dangling bond and frees an H atom (at H110, a dangling bond on Ga, backed by three As) in a stack of Al₂O₃ on In₀.₅Ga₀.₅As(110), by the molecule", "the step X• + H₂O → X–OH + H (X is the site's own atom), at the dangling bonds in a stack of Al₂O₃ on In₀.₅Ga₀.₅As(110)"], "model": "The clean cell has 262 atoms and is 11.8 × 12.5 Å in the plane. It repeats 18 Å of In₀.₅Ga₀.₅As and 12 Å of amorphous Al₂O₃, with no vacuum. The cell is a periodic stack of 18 Å of In₀.₅Ga₀.₅As(110), at its own r²SCAN lattice in the plane, and 12 Å of amorphous Al₂O₃, of about 3.2 g/cm³. The alloy is ordered, with In and Ga in alternate (110) planes, and Ga in the outer ones. The channel's two faces have 8 Ga–O, 4 As–Al, 2 Ga–H and 2 As–H bonds. The film has just enough oxygen to close every shell. The learned potentials NEP89 and PET-MAD melted the film and cooled it over about 110 ps, with restraints that kept the faces' chosen bonds, the layers and a small dipole, and kept it from crystallising. It was chosen from several such quenches for a clean gap and a weak field in the channel, in r²SCAN. r²SCAN made and undid 12 defects in it, to let it settle, and relaxed its atoms and its period. A real interface has many local structures, and this is only one model. Its faces' As was allowed to bond to the film's metal but not to O, which sets a large dipole. Six As and two Ga atoms there are threefold. In HSE06 the film's bands, and probably its defects' levels with them, lie 1.5 eV lower against the channel than on a cation-terminated (001) face, and the barrier for electrons is 1.2 eV in place of 2.8. Measured barriers are nearer the latter.", "method": "Plane-wave PAW DFT in our DFT code, with waves that fade out about a cutoff of 510 eV and end at 561, the one k-point (¼, ¼, ¼) and 0.01 eV of Gaussian smearing. A model of springs sketched routes for this step, with its possible partners and the sides from which they meet. A learned potential followed those, and proposed 4 routes. The meta-GGA r²SCAN took a single point at each one's top, and relaxed the ends of each, with all atoms free in a fixed lattice. It ran a climbing-image nudged elastic band of five inner images on 3 of them, and the one with about the lowest top is given, with a preference for the named bonds and for low ends. The values in the screened hybrid HSE06, the double range-separated hybrid HISS, the long-range corrected hybrid LC-ωPBE, r²SCAN+rVV10 and the GGA RPBE are single points on r²SCAN's structures. The periodic images of each stage's fitted dipole are removed by this study's own model of layered dielectrics. Every functional's start, top and end were solved with a search for lower electronic states. This is one step at one site of one model, and another mechanism can be lower. The energies have no vibrations, tunnelling or temperature.", "known_errors": "Against 10 measured activation energies of H₂'s reaction with dangling bonds and of the H's loss, with zero-point terms, HSE06 was 0.35 eV off on average (16% of their size). That missed our marks, but beat predicting no change between like cases. The others' mean misses were: HISS 0.36 eV (17%), r²SCAN 0.39 eV (18%). At the Si and Ge of a channel, its barriers counted from H₂ in the gas were on average 0.33 eV too low (21%), and its energies to free an H atom 0.48 eV too high (18%). Some of the measured barriers count from H₂ dissolved in the oxide, which could move that first error by 0.1 eV (6%) either way. Those are all in Si, SiGe, SiC or SiO₂, and no other material's, passivant's or step's energy was checked. In 162 cases drawn at random, a wider search from another seed found a top over 0.1 eV lower in r²SCAN for 11, by up to 1.05 eV (65% of its barrier). In 124 cases, VASP's r²SCAN barrier on the same structures differed by 0.01 eV on average (0.9%).", "notes": ["In r²SCAN the H that is given off ends bonded to As105, and not as a free atom.", "The hybrids' values are single points on r²SCAN's path.", "In HSE06, HISS, r²SCAN, r²SCAN+rVV10 and RPBE throughout the step a carrier stays in the stack's own bands, or on atoms further from the site, so the reacting atoms have another charge than the cell's, and the energies have no correction.", "In LC-ωPBE the start has spin or a change of bonds elsewhere in the stack. Its energy then depends on this thin cell, so no barrier or reaction energy uses it.", "In LC-ωPBE the top has spin or a change of bonds elsewhere in the stack. Its energy then depends on this thin cell, so no barrier or reaction energy uses it.", "In LC-ωPBE the end has an electron in the stack's own bands, or on atoms further from the site. Its energy then may depend on this thin cell, so no barrier or reaction energy uses it."], "conventions": "The reaction energy is the end's less the start's. Each is this route's own local minimum, with the reactants or the products side by side, and their lowest form can lie well under it. Atoms keep their numbers in the clean stack, but for added ones and the site's own H, which follow those, and z runs across the layers. Each near atom is given in one periodic image, so a bond may cross the cell's edge. An IAO charge is an atom's charge in our DFT code's intrinsic atomic orbitals.", "bonds_in_r²SCAN": {"broken": ["O263–H265"], "formed": ["Ga100–O263", "As105–H265"]}, "barrier_eV": {"HSE06": 0.33, "HISS": 0.34, "r²SCAN": 0.28, "r²SCAN+rVV10": 0.29, "RPBE": 0.29}, "reverse_barrier_eV": {"HSE06": 1.1, "HISS": 1.27, "r²SCAN": 1.07, "r²SCAN+rVV10": 1.06, "RPBE": 0.91}, "reaction_energy_eV": {"HSE06": -0.77, "HISS": -0.93, "r²SCAN": -0.79, "r²SCAN+rVV10": -0.77, "RPBE": -0.62}, "agreement_of_the_functionals": {"spread_of_the_barrier": "0.06 eV, or 18% of HSE06's barrier", "all_give_the_reaction_energy_one_sign": true}, "paths": {"r²SCAN": {"distance_along_it_angstrom": [0.0, 0.71, 1.38, 2.13, 2.58, 3.33, 3.8], "uncorrected_energy_eV": [0.0, 0.28, -0.39, -0.65, -0.71, -0.76, -0.79], "lengths_angstrom": {"Ga100–O263": [2.92, 2.69, 2.14, 2.04, 2.04, 2.03, 2.02], "As105–H265": [2.32, 1.79, 1.51, 1.51, 1.51, 1.51, 1.51], "O263–H265": [1.0, 1.3, 2.06, 2.63, 2.89, 2.97, 2.95]}}}, "hydrogen's_vibrations_in_r²SCAN": {"moving_atoms_with_all_others_held": ["H265"], "harmonic_modes_per_cm": {"start": [782, 1191, 2998], "top": ["962i", 989, 1139], "end": [531, 570, 2212]}, "zero_point_energy_to_add_eV": {"barrier": {"H": -0.176, "D": -0.125}, "reverse_barrier": {"H": -0.073, "D": -0.052}, "reaction_energy": {"H": -0.103, "D": -0.073}}}, "rates": {"about": "Estimates as (kT/h) exp(−barrier/kT), with any zero-point term above, and with no entropy or tunnelling. They are for atoms that already lie as at that end, so the supply of a reactant isn't in them. A barrier under 0.15 eV has none, nor has a path with no top between its ends, or an end that is held or that lies over a dip. The isotope ratio is from the harmonic partition functions of the modes above. An error of 0.1 eV is a factor of 18 at 125 °C, and of 6 at 400 °C.", "forward at 125 °C": {"log10_per_second": {"HSE06": 11.0, "HISS": 10.8}, "spread_in_decades": 0.2, "rate_over_that_with_D_for_every_moving_H": 4.6}, "forward at 400 °C": {"log10_per_second": {"HSE06": 12.0, "HISS": 11.9}, "spread_in_decades": 0.1, "rate_over_that_with_D_for_every_moving_H": 2.5}, "reverse at 125 °C": {"log10_per_second": {"HSE06": -0.1, "HISS": -2.2, "r²SCAN": 0.3, "r²SCAN+rVV10": 0.4, "RPBE": 2.3}, "spread_in_decades": 4.5, "rate_over_that_with_D_for_every_moving_H": 2.2}, "reverse at 400 °C": {"log10_per_second": {"HSE06": 5.5, "HISS": 4.2, "r²SCAN": 5.7, "r²SCAN+rVV10": 5.8, "RPBE": 6.9}, "spread_in_decades": 2.7, "rate_over_that_with_D_for_every_moving_H": 1.8}}, "electrons_in_HSE06": {"gap of In₀.₅Ga₀.₅As, eV": 0.52, "start": {"iao_charges": {"O263": -0.66, "H264": 0.39, "H265": 0.37, "Ga100": 0.23}, "hirshfeld_spins": {"Ga104": 0.07, "In91": 0.04, "As105": 0.04, "As103": 0.02}}, "top": {"iao_charges": {"O263": -0.71, "H264": 0.38, "H265": 0.22, "Ga100": 0.25}, "hirshfeld_spins": {"Ga104": 0.23, "In91": 0.07, "As105": 0.07, "As93": 0.06}}, "end": {"iao_charges": {"O263": -0.75, "H264": 0.38, "H265": 0.0, "Ga100": 0.32}, "hirshfeld_spins": {"Ga104": 0.2, "In91": 0.07, "As103": 0.06, "As105": 0.05}}}, "ends_in_r²SCAN": {"start": [{"atom": "O263", "bonds_angstrom": {"H264": 0.987, "H265": 0.997, "Al210": 2.046}, "bond_angles_degrees": [103.2, 106.3, 109.0]}, {"atom": "H264", "bonds_angstrom": {"O263": 0.987}}, {"atom": "H265", "bonds_angstrom": {"O263": 0.997}}, {"atom": "Ga100", "bonds_angstrom": {"As89": 2.39, "As102": 2.412, "As99": 2.459}, "bond_angles_degrees": [106.2, 121.3, 130.1]}], "end": [{"atom": "O263", "bonds_angstrom": {"H264": 0.967, "Al210": 1.897, "Ga100": 2.024}, "bond_angles_degrees": [104.6, 110.0, 138.6]}, {"atom": "H264", "bonds_angstrom": {"O263": 0.967}}, {"atom": "H265", "bonds_angstrom": {"As105": 1.508}}, {"atom": "Ga100", "bonds_angstrom": {"O263": 2.024, "As89": 2.415, "As99": 2.469, "As102": 2.486}, "bond_angles_degrees": [96.6, 98.8, 102.1, 118.2, 119.8, 120.2]}]}, "near_atoms_in_r²SCAN_angstrom": {"start": {"H265": [-0.32, 0.02, 0.13], "O263": [-1.26, -0.11, 0.43], "H264": [-1.61, 0.81, 0.48], "As105": [1.78, 0.79, -0.5], "O217": [0.34, -0.03, 2.38], "Al210": [-1.17, -0.89, 2.32], "In94": [0.26, 0.9, -2.64], "O203": [-0.91, -2.55, 1.66], "O262": [2.02, -1.73, 1.86], "Ga106": [2.88, -1.38, -0.92], "Al125": [0.35, 1.55, 3.03], "As89": [-1.4, -1.19, -3.0], "Ga100": [-3.22, -1.22, -1.44], "O109": [-2.6, 2.25, 1.09], "Al168": [2.08, -0.42, 2.98], "O244": [-2.89, -0.33, 2.4], "O246": [-0.07, 3.14, 2.58], "O199": [2.08, 1.4, 3.32], "Al153": [-3.98, 0.98, 1.51], "Ga98": [-3.23, 2.97, -0.85], "Ga104": [3.62, 2.62, -0.39], "As99": [-4.45, 0.84, -0.89], "Al240": [-2.0, 3.52, 2.19], "O193": [4.43, 1.39, 1.22], "As102": [-4.58, -3.05, -0.67], "Ga78": [-2.89, -1.29, -5.0], "In90": [-5.92, -3.29, -2.91]}, "top, those over 0.1 Å from the start": {"H265": [0.0, 0.0, 0.0], "O263": [-1.23, -0.27, 0.33], "H264": [-1.57, 0.64, 0.3], "As105": [1.59, 0.61, -0.58], "Al210": [-1.16, -0.87, 2.17], "In94": [0.2, 0.88, -2.74], "Ga100": [-3.11, -1.17, -1.36], "Ga104": [3.65, 2.65, -0.26]}, "end, those over 0.1 Å from the start": {"H265": [1.09, 0.67, 0.33], "O263": [-1.56, -0.61, 0.24], "H264": [-0.73, -0.59, -0.25], "As105": [1.95, 0.74, -0.9], "O217": [0.27, 0.02, 2.21], "Al210": [-1.21, -0.91, 2.08], "In94": [0.09, 0.87, -2.78], "O203": [-0.85, -2.64, 1.72], "Ga106": [2.92, -1.53, -0.98], "Ga100": [-2.96, -1.1, -1.13], "O109": [-2.65, 2.34, 1.09], "Ga104": [3.75, 2.73, -0.33], "As102": [-4.51, -2.98, -0.62], "In90": [-5.83, -3.26, -2.84]}}, "other_routes_in_r²SCAN": ["Its top lies 0.18 eV over the given one's.", "Its top lies 0.14 eV over the given one's."], "run_times": ["r²SCAN relaxation in our DFT code (262 atoms): 150 s on 16 vCPUs (AMD EPYC).", "r²SCAN single point with a search for lower states in our DFT code, 5 runs (261 to 264 atoms): 126 to 332 s each on 32 vCPUs (AMD EPYC, Intel Xeon).", "sketches of the reaction's routes from a model of springs: 5 s on 2 vCPUs (AMD EPYC).", "searches for saddles and their ends with a learned potential, and not DFT (264 atoms): 59 s on one shared H100.", "r²SCAN single point in our DFT code, 4 runs (264 atoms): 111 to 158 s each on 32 vCPUs (AMD EPYC, AMD EPYC 9755).", "r²SCAN relaxation of a reaction's end in our DFT code, 9 runs (261 to 264 atoms): 231 to 546 s each on 32 vCPUs (AMD EPYC, AMD EPYC 9755, Intel Xeon).", "r²SCAN elastic band in our DFT code, 3 runs (264 atoms): 3,090 to 4,205 s each on 32 vCPUs (AMD EPYC, AMD EPYC 9755, Intel Xeon).", "HSE06 single point with a search for lower states in our DFT code, 4 runs (261 to 264 atoms): 56 to 62 s each on one H100.", "HSE06 single point with a search for lower states in our DFT code (262 atoms): 987 s on 60 vCPUs (AMD EPYC).", "HISS single point with a search for lower states in our DFT code, 5 runs (261 to 264 atoms): 72 to 77 s each on one H100.", "RPBE single point with a search for lower states in our DFT code, 5 runs (261 to 264 atoms): 135 to 450 s each on 32 vCPUs (AMD EPYC, Intel Xeon).", "r²SCAN+rVV10 single point with a search for lower states in our DFT code, 5 runs (261 to 264 atoms): 197 to 627 s each on 32 vCPUs (AMD EPYC, AMD EPYC 9755, Intel Xeon).", "LC-ωPBE single point with a search for lower states in our DFT code, 5 runs (261 to 264 atoms): 126 to 215 s each on one H100.", "r²SCAN displacements of hydrogen in our DFT code, 3 runs (264 atoms): 286 to 890 s each on 32 vCPUs (AMD EPYC, Intel Xeon)."]}